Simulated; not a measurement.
{"material": "amorphous Si₉₃Ba₇ oxynitride with 40% N", "nominal_atomic_percent": {"Ba": 2.68, "N": 24.66, "O": 37.0, "Si": 35.65}, "how_its_cells_were_made": "The learned potential PET-MAD-S 1.6 cooled 6 melts of about 100 atoms (starting temperature 3900 to 4200 K) at 85 to 93 K/ps, with its pressure corrected to DFT's, to 45% of their starting temperature, and then to 300 K in a few ps. VASP, in r²SCAN+rVV10 without spin, then relaxed each glass's atoms and volume at 0 K. Springs kept the hot anions from pairing. So fast a quench leaves more disorder than a real glass has, and the composition may really crystallise or unmix.", "cells": 6, "density": {"method": "The volume that VASP's r²SCAN+rVV10 gave after the learned potential's quench.", "known_error": "It was 4% from the measured density (root mean square) in 45 oxide glasses and dense films.", "g_per_cm3": 2.87}, "thermal_conductivity": {"method": "Calculated by the harmonic theory of Allen and Feldman, in r²SCAN+rVV10 without spin, by our plane-wave PAW DFT code. That relaxed each cell's atoms again at its volume, to 0.003 eV/Å, and found its force constants by perturbation theory, at 500 eV and Γ. They were interpolated to 4×4×4 wavevectors, with the long-ranged forces of the Born charges. A mode's diffusivity sums its couplings to the others by the heat flux, and we gave that sum's delta function a Gaussian's standard deviation of 1.5 to 1.7 meV, which is four spacings of the lower half of the modes. The modes have Bose–Einstein statistics, and the structure is frozen at every temperature. Anharmonicity, the long free paths of sound waves, any electrons' heat and a film's interfaces are left out.", "known_error": "It usually reads low, and it failed its check on films. For about 55 bulk oxide glasses at room temperature, it gave a median 0.8 of the measured value, and 0.65 to 1.1 for eight in ten. About a quarter of those were measured as diffusivities, which we multiplied by our own heat capacities. For 19 oxide and nitride films the median was 0.8 too, but that range was 0.5 to 1.6, and it predicted the changes between one laboratory's films no better than assuming none. In–Zn and In–Ga–Zn oxides read 0.45 to 0.75, and no oxide of Hf or Zr could be checked. Other temperatures are nearly unchecked, and the cold values can be much lower still, as Si₃N₄'s was at 100 K.", "numerical_tests": "In tests on three to fourteen oxide cells each, other k-points, a higher cutoff or HSE06 moved the value at 300 K by under 2%. Twice the atoms moved Al₂O₃'s by 2%, and SiO₂'s by −1 ± 8%. VASP's force constants, with our own sum, agreed within 3% in two cells.", "at_300_k_w_per_m_k": 0.921, "its_standard_error_over_the_cells": 0.04, "by_cell_at_300_k_w_per_m_k": {"1": 0.962, "2": 1.0, "3": 0.901, "4": 0.757, "5": 0.961, "6": 0.942}, "thermal_diffusivity_at_300_k_mm2_per_s": 0.506, "by_temperature_w_per_m_k": {"100 K": 0.383, "150 K": 0.58, "200 K": 0.727, "250 K": 0.837, "300 K": 0.921, "400 K": 1.04, "500 K": 1.11, "600 K": 1.16}}, "minimum_thermal_conductivity": {"method": "Cahill and Pohl's formula, for comparison, with the speeds of sound from Voigt's averages of VASP's r²SCAN+rVV10 elastic constants. For those a learned potential proposed how the ions follow a strain.", "known_error": "For about 75 oxides and nitrides, the value at 300 K was a median 1.0 times the measured one, and 0.7 to 1.6 for eight in ten. Such cells' Young's moduli average about a fifth under the measured ones, so the speeds are probably a tenth low.", "longitudinal_and_transverse_speeds_km_per_s": [6.97, 4.02], "at_300_k_w_per_m_k": 1.2, "at_high_temperature_w_per_m_k": 1.5}, "thermodynamics": {"method": "Our harmonic sums over the same r²SCAN+rVV10 modes of our DFT code, at constant volume.", "known_error": "They weren't checked against measurements. They leave out anharmonicity, expansion, the glass transition and the configurational entropy.", "heat_capacity_j_per_g_k": {"100 K": 0.201, "150 K": 0.332, "200 K": 0.447, "250 K": 0.548, "300 K": 0.632, "400 K": 0.761, "500 K": 0.847, "600 K": 0.905}, "vibrational_entropy_at_300_k_j_per_k_and_mole_of_atoms": 13.0, "zero_point_energy_mev_per_atom": 105.0}, "vibrations": {"method": "Our sums over the same harmonic r²SCAN+rVV10 modes and Allen–Feldman diffusivities of our DFT code, with the cells pooled. A participation ratio is 1 where all atoms share a mode's energy equally.", "known_error": "They weren't checked against measurements. In four cells of various glasses, VASP's wavenumbers agreed within about 5 cm⁻¹ (root mean square). So small a cell describes the lowest band poorly, and overstates a localised mode's participation ratio.", "columns": ["per cent of the modes", "their mean diffusivity in mm²/s", "per cent of the conductivity at 300 K", "their mean participation ratio at Γ", "per cent of the infrared intensity at Γ, by the Born charges of every cell"], "by_wavenumber_per_cm": {"0 to 100": [4.7, 0.695, 10.8, 0.1, 0.4], "100 to 200": [9.9, 0.726, 23.2, 0.45, 0.5], "200 to 300": [11.5, 0.629, 21.7, 0.48, 1.1], "300 to 400": [13.1, 0.545, 19.3, 0.49, 3.5], "400 to 500": [11.8, 0.405, 11.2, 0.45, 7.2], "500 to 600": [6.5, 0.294, 3.8, 0.4, 4.1], "600 to 700": [6.5, 0.311, 3.2, 0.33, 5.2], "700 to 800": [8.3, 0.257, 2.7, 0.33, 9.1], "800 to 900": [7.7, 0.2, 1.5, 0.25, 17.4], "900 to 1000": [6.8, 0.184, 0.9, 0.17, 23.6], "1000 to 1100": [6.8, 0.242, 0.9, 0.19, 17.6], "1100 to 1200": [4.7, 0.255, 0.5, 0.13, 7.7], "1200 to 1300": [1.3, 0.081, 0.0, 0.03, 1.7], "1300 to 1400": [0.3, 0.067, 0.0, 0.03, 1.0]}}, "dielectric_response": {"method": "Perturbation theory in r²SCAN+rVV10 by our DFT code, on a shifted 2×2×2 mesh, with the ions' part from the harmonic modes at Γ. One soft mode can dominate that part in a cell, so these are medians over every cell.", "known_error": "These weren't themselves checked against measurements. In 356 oxide cells both constants were a median 2% above those of a method in VASP, whose static constant erred by about 25% against measured oxides. That one was 1.6 to 1.8 times too high for five of nine films with much La or Zr, and only 0.4 to 0.6 of the four highest measured constants, those of Nb₂O₅, SrTa₂O₆, LaLuO₃ and a bismuth borate.", "electronic_dielectric_constant": 2.94, "static_dielectric_constant": 6.88, "mean_born_charges_e": {"Ba": 2.69, "N": -2.14, "O": -1.81, "Si": 3.18}}, "run_times": ["r²SCAN+rVV10 relaxation, perturbation theory with a field and Allen–Feldman sums in our DFT code, 6 runs (97 to 104 atoms): 350 to 482 s each on 16 vCPUs (AMD EPYC)."]}